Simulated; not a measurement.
{"formula": "Cm2H4Te", "space_group": "R-3m", "property": "relaxed structure and formation energy", "method": {"name": "r²SCAN", "program": "dft", "known_error": "On compounds of Pa to Cm in our tests, with or without rVV10, it missed over 50 measured formation enthalpies by 0.07 to 0.08 eV per atom and 147 volumes by 2.2% on average."}, "notes": ["DFT took every step of the relaxation. No distortion of lower symmetry was looked for, except any that an order of spins or orbitals brings, so the crystal may be unstable against one.", "The values with spin–orbit coupling rest on a further run, with no atom moved and the spins started along c. All the others leave it out. With Pa to Cm we haven't tested the coupling's effect on the formation energy against measurement, and it can differ much between functionals and between programs.", "The hull is built from a list of measured and predicted phases of these elements, in the same method. Most of those were relaxed by a learned potential and then loosely by DFT, which in a few left the potential's cell as it was.", "In our tests the cohesive energies of Th to Cm missed by up to 1 eV per atom.", "The density takes Cm's mass number as 247.", "The formation energy leaves out zero-point energy, which matters with so much hydrogen.", "A label such as H1 counts that element's sites, in the structure's order.", "Our list of phases has no other structure of this formula, so none was compared.", "Nearly all the compounds of Cm from which the hull is built are copies of like elements' compounds, so a missing competing phase is likelier than usual.", "Curium has no stable isotope, so this crystal is radioactive.", "Its gap is called direct or indirect in the zone of the magnetic cell, which is twice as large as the crystal's primitive cell and folds its bands.", "The gap in r²SCAN is typically 20 to 30% too narrow, by our tests.", "With spin–orbit coupling a gap in r²SCAN is usually too narrow, so it needn't be nearer the real one than the gap without.", "r²SCAN can choose the wrong magnetic order, or give one to a crystal that really has none."], "values": {"formation_energy_eV_per_atom": -0.88, "energy_above_hull_meV_per_atom": 10, "cohesive_energy_eV_per_atom": 3.62, "band_gap_eV": 1.66, "gap_is_direct": false, "least_direct_gap_eV": 1.9, "density_g_per_cm3": 10.08, "volume_Å3_per_atom": 14.73, "magnetic_order": "antiferromagnetic", "kind_of_order_is_decided_in_this_method": true, "net_moment_μB_per_formula_unit": 0.0, "formation_energy_with_spin_orbit_eV_per_atom": -0.868, "band_gap_with_spin_orbit_eV": 1.53, "dimensions_of_bonding": 3, "is_polar": false, "nearest_neighbours_Å": {"Cm–H": 2.28, "Cm–Te": 3.18}, "neighbours": {"Cm": "7 H (4 at 2.28 and 3 at 2.47 Å) and 3 Te at 3.18 Å", "H1": "4 Cm (1 at 2.28 and 3 at 2.47 Å)", "H2": "3 Cm at 2.28 Å", "Te": "6 Cm at 3.18 Å"}, "shortest_distances_of_other_pairs_Å": {"Cm–Cm": 3.93}, "lowest_mixture_of_other_formulas": [{"formula": "CmH3", "space_group": "P-3c1", "share_of_atoms": 0.571, "formation_energy_eV_per_atom": -0.609, "structure_is_by_analogy": true}, {"formula": "CmHTe", "space_group": "P-6m2", "share_of_atoms": 0.429, "formation_energy_eV_per_atom": -1.264, "structure_is_by_analogy": true}], "energy_above_that_mixture_meV_per_atom": 10}, "structure": {"cell": {"a": 3.934, "c": 23.079}, "sites": [["Cm", "6c", 0, 0, 0.237], ["H", "6c", 0, 0, 0.1381], ["H", "6c", 0, 0, 0.4361], ["Te", "3a", 0, 0, 0]], "relaxed_in": "r²SCAN", "before_relaxation": {"source": "a guess, made by putting other elements into a known structure and scaling its cell", "space_group": "R-3m", "cell": {"a": 4.03, "c": 22.068}, "sites": [["Cm", "6c", 0, 0, 0.2458], ["H", "6c", 0, 0, 0.1353], ["H", "6c", 0, 0, 0.434], ["Te", "3a", 0, 0, 0]]}}, "notes_on_the_results": {"notes": ["Through its 7 H and 3 Te, Cm shares faces with 6 Cm, edges with 6 Cm, and corners with 3 Cm.", "The formation energy is relative to antiferromagnetic distorted double hcp Cm, H₂ molecules and trigonal Te."]}, "run_times": {"relaxation_and_ground_state": ["r²SCAN single point, 7 runs (spin-polarised): from 14 s (7 atoms, 100 k-points) to 31 s (14 atoms, 121 k-points, light settings) on 4 vCPUs (Intel Xeon), summing to 2.4 min.", "r²SCAN single point, 4 runs (14 atoms, 128 k-points, spin-polarised, light settings): 13 to 20 s each on 16 vCPUs (Intel Xeon), summing to 71 s.", "r²SCAN relaxation (7 atoms, 196 k-points, spin-polarised, 11 steps): 1.9 min on 4 vCPUs (Intel Xeon).", "r²SCAN relaxation, 2 runs (spin-polarised, 4 steps): 27 s (7 atoms, 400 k-points) and 40 s (14 atoms, 200 k-points) on 16 vCPUs (Intel Xeon).", "r²SCAN single point with band energies, 3 runs (14 atoms, 200 k-points, spin-polarised): from 23 s (bands at 44 k-points) to 31 s (bands at 117 k-points) on 16 vCPUs (Intel Xeon), summing to 82 s.", "r²SCAN single point with band energies (14 atoms, 32 k-points, bands at 16 k-points, spin-polarised): 17 s on 4 vCPUs (Intel Xeon).", "r²SCAN+SOC single point with band energies, 2 runs (14 atoms, 32 k-points): 72 s (bands at 16 k-points) and 14 min (with a search for the band edges over many further k-points) on 16 vCPUs (Intel Xeon).", "Together these used 5.4 vCPU-hours."]}}